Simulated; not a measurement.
{"formula": "Sm3Rh4Ge13", "space_group": "Pm-3n", "property": "orbital make-up of the electronic states", "method": {"name": "r²SCAN, with Löwdin's projections of the states", "program": "our DFT code", "known_error": "In our tests on 61 crystals, our DFT code and VASP agreed within 0.05 eV on a centre and 1 point on a share nine times in ten, but another choice of orbitals often changes a share by 10 to 60% of itself, and typically moves a centre by 0.1 eV, or by 0.3 for an early metal's d and 0.7 for a metal's p."}, "notes": ["Our DFT code projects the states on free atoms' orbitals, made orthogonal by Löwdin's method, and our own script averages over energy, so counts and shares are approximate.", "A shell's centre is the mean energy of the middle 80% of its filled states, over all its element's atoms, and its marks are the means around their 10% and 90% points. Its count includes its share of the bonds, so a formally empty shell has one too.", "Energies are from the Fermi level, and states are counted down to −12 eV, or −17 for Sm 5d, Ge 4s and Ge 4p. A shell may have gaps between its marks, so its centre is a mean and needn't be a level. Weight in a distant band can pull a mark far out, and the centre too.", "Densities of states are of both spins, and are converged to about 5%, except beside narrow peaks and in dips. Those at the Fermi level are averaged over about 0.1 eV, so beside a steep edge they take in its tail.", "The rest of the states lies in shells that aren't named, such as most elements' outer s, or in no orbital, as between the atoms. Most metals' empty p shells aren't projected on, so their neighbours' counts and shares take in part of that weight.", "The d shell of Sm is wide enough to take in part of the neighbours' states, so its weight in the filled states and at the Fermi level can be too high.", "The remaining notes are on the crystal's structure and ground state.", "Sm is calculated as trivalent, with its 4f electrons held in the core, so their moment and levels are left out. Its PAW file is pslibrary's, regenerated with an added f projector that was set by agreement with VASP."], "structure": {"cell": {"a": 9.02}, "sites": [["Sm", "6c", 0.25, 0, 0.5], ["Rh", "8e", 0.25, 0.25, 0.25], ["Ge", "2a", 0, 0, 0], ["Ge", "24k", 0, 0.1465, 0.3053]], "relaxed_in": "r²SCAN", "starting_structure": "a calculated one from the Materials Project"}, "values": {"filled_shells": {"Sm 5d": {"electrons_per_atom": 2.3, "centre_eV": -3.46, "lower_mark_eV": -9.0, "upper_mark_eV": -0.7}, "Rh 4d": {"electrons_per_atom": 8.3, "centre_eV": -3.43, "lower_mark_eV": -5.5, "upper_mark_eV": -1.6}, "Ge 4s": {"electrons_per_atom": 1.5, "centre_eV": -8.51, "lower_mark_eV": -11.1, "upper_mark_eV": -3.2}, "Ge 4p": {"electrons_per_atom": 2.5, "centre_eV": -3.44, "lower_mark_eV": -8.0, "upper_mark_eV": -0.8}}, "states_at_the_fermi_level_per_eV_per_atom": 0.27, "mean_states_per_eV_per_atom_in_ranges_from_the_fermi_level": {"−1.5 to 0 eV": 0.41, "−0.3 to 0 eV": 0.35, "0 to 0.3 eV": 0.22, "0 to 1.5 eV": 0.37}, "shares_at_the_fermi_level_percent": {"Ge 4p": 56, "Sm 5d": 15, "Rh 4d": 14, "Ge 4s": 10, "the rest": 5}, "states_at_the_fermi_level_per_eV_per_atom_of_its_element": {"Sm 5d": 0.27, "Rh 4d": 0.19, "Ge 4s": 0.041, "Ge 4p": 0.23}}, "ground_state": {"method": "r²SCAN", "program": "our DFT code", "energy_above_hull_meV_per_atom": 84, "magnetic_order_without_4f_moments": "none"}, "notes_on_the_results": {"notes": ["Within 1.5 eV of the Fermi level the density of states, per eV and atom and averaged over about 0.1 eV, is highest (0.71) at the upper end of that range. Within 1.5 eV of the Fermi level it is lowest (0.20) at +0.20 eV."]}, "run_times": {"this_property": ["Our DFT code, r²SCAN single point with density of states (40 atoms, 4×4×4 k-mesh, 8×8×8 k-mesh for the density of states): 2.7 min on 16 vCPUs (Intel Xeon)."]}}